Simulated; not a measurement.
{"title": "Selective deposition: a molecule's loss from a full layer of triazole [1,2,4-triazole] on amorphous Al₂O₃ with 7.2 OH per nm², by H₂ [hydrogen]", "notation": "A star marks what is bound to the surface. Where an atom or a bond is called the face's, it may be the layer's.", "scope": "Only a few sorts of loss were searched, and “the by-product” is whatever leaves the layer. What leaves may be another tautomer than the inhibitor's.", "series": [{"series": "Selective deposition: a molecule's loss from a layer of triazole [1,2,4-triazole] on each surface, by H₂ [hydrogen]", "what_changes": "the surface"}, {"series": "Selective deposition: a molecule's loss from a layer of each inhibitor on amorphous Al₂O₃ with 7.2 OH per nm², by H₂ [hydrogen]", "what_changes": "the inhibitor"}, {"series": "Selective deposition: a molecule's loss from a layer of triazole [1,2,4-triazole] on amorphous Al₂O₃ with 7.2 OH per nm², by each co-reactant", "what_changes": "the co-reactant"}], "method": {"slab": "The slab was cut from a glass that the learned potential PET-MAD-S 1.6 quenched from the melt, and that r²SCAN+rVV10 relaxed to zero stress. Its lower part is held, and carries three split water molecules. That potential placed the water, and annealed the slab, and r²SCAN+rVV10 then chose among several forms. It carries a layer of C₂H₂N₃ from triazole, held by N–Al bonds, in place of some of the face's OH (triazole + OH* → C₂H₂N₃* + H₂O), with 3 in the cell, or 2.7 per nm². Learned potentials proposed that packing, and it's full by our own criterion. For each sort of loss up to three molecules were tried, from the half that the potential finds better held (or the nearest pairs, for a disulfide), and the easiest is given. A weaker one may go sooner, and the last ones later. For this record DFT relaxed all but the 52 held atoms of the slab's 126 (Al₃₆C₆H₁₇N₉O₅₈), in a periodic cell of 10.36 by 10.70 Å at 90° (1.11 nm²) that is 30 Å high.", "dft": "Plane-wave PAW DFT, with a cutoff of 540 eV (around which the plane waves fade out), the Γ point alone, Gaussian smearing of 0.01 eV and a dipole correction. Each gas is one molecule in a box, at the same cutoff. Structures were converged on r²SCAN+rVV10's own forces, to 0.03 eV/Å unless a doubt says otherwise, by our optimiser, in which a learned potential only chooses the next point. Each energy is then a single point with a search for lower electronic states, magnetic ones included. The values in HSE06-D3(BJ), optB88-vdW, rev-vdW-DF2 and ωB97M-V are such single points on r²SCAN+rVV10's structures, and not those methods' own minima or saddles.", "search_for_poses": "The bound state is the lowest unreacted one that the searches for reactions met, so only places near the reacting sites were tried.", "search_for_reactions": "The sorts of reaction were chosen by rule, from the molecule's groups and the face's sites. Each was searched with the potential PET-MAD (PET-MAD-S 1.6, learned from r²SCAN without spin), with D3(BJ) added, from many docked starts at a few sites of each kind, by climbing from half-made bonds and by driving them. DFT followed the likeliest paths of the likeliest sorts, going by their tops and by how firmly their products are held. A product is its own path's, and a lower one may lie at another site. A saddle has a negative curvature in DFT, and was followed down on both sides. No barrier was searched for between the gas, the bound state and a path's own start. A lower path, or another reaction altogether, may exist.", "warnings": "The optimiser's points go through the program's interface for dynamics, which can warn of a trajectory's energy whenever the search jumps to an unrelated structure. A real change of electronic state at a given structure shows against its single point, and is then listed as a doubt.", "states": "All of these are r²SCAN+rVV10's, unless a key names another method. An atom's number is its place in the cell, and a bonded neighbour is any atom within about 1.3 times the sum of the covalent radii, which at a saddle can be a mere contact. Energies count from the surface before the step, with any arriving gas far away. An imaginary wavenumber is from DFT's curvature along a direction that the optimiser's model gave, so its size is a lower limit. A slab's gap and edges are those of the whole thin slab at its k-points, surface states and underside included, so they aren't the material's own. Where a molecule has no bound empty level, its LUMO is a state of its box. The dipole is the whole cell's, and is positive where its positive end is on top. Lists of vibrations hold the other atoms still, and so can give a smaller imaginary one. Positions are those of the molecule and the atoms that hold it, with the vacuum along +z."}, "known_errors": ["This method's transition states missed our check against measurements: r²SCAN+rVV10 put 18 of 19, mostly of small molecules on silicon and metals, lower against the gas than experiments do, and was off by 0.38 eV on average (76% of their mean size, or 3.7 decades in a rate at 250 °C), and rev-vdW-DF2 by 0.30 eV (59%). A second check judged r²SCAN+rVV10's mean errors by pass marks that we fixed beforehand. Its measurements are mostly of small molecules, and its desorptions mostly of weakly bound ones, near 200 K. The 55 free-energy barriers to desorption from metals were 22% off, mostly too high, which passes, but is no better than guessing one value for all (rev-vdW-DF2 was 30% off, mostly too low, and misses). Without Au and Ag r²SCAN+rVV10's error is 32%, which would miss. The 31 on bare oxides and graphite were 18% off, which passes (rev-vdW-DF2 was 29% off, and misses). The 20 prefactors of desorption were 1.5 decades off, mostly too high, which only just passes, but is no better than guessing one value for all. The 16 free-energy barriers to a first reaction on metals were 26% off, mostly too low, which misses (rev-vdW-DF2 was 26% off, mostly too low, and misses). The 14 free-energy barriers to a layer's decomposition on metals were 51% off, mostly too high, which misses, and is no better than guessing one value for all (rev-vdW-DF2 was 50% off, and misses). The worst was four times too high, in a perfect layer that left its fragments no free site, and 3 more layers gave no value. The 10 chances that a precursor reacts at a collision were 4.2 decades off, too high in 8, which misses, and is no better than guessing one value for all (rev-vdW-DF2 was 4.0 decades off, too high in 8, and misses). About half of those references are our estimates from the dose that saturates a face, whereas the calculation is for its best site. The 12 chances that H₂ or CH₄ reacts at a collision with a metal were 1.6 decades off, too high in 12, which passes (rev-vdW-DF2 was 1.0 decades off, too high in 10, and passes). The 43 full layers' densities were 27% off, which misses. On metals the outcome was right for 42 of 43 molecules that react on heating, and 18 of 27 that leave whole, which misses. Another 5 of its slowest cases hadn't ended. No rate was checked for a precursor of Mo, Ru or Hf, on a native oxide, or for any precursor on a layer.", "Outside the rates, energies are electronic ones, extrapolated to no smearing, with no zero-point, thermal or entropy terms and no spin–orbit coupling. They hold for this slab and coverage, and the slab's size wasn't varied for this case.", "The layer is one small, perfect patch, and its neighbours' rearranging adds noise to every energy. A molecule beside a gap, a step or an earlier loss may go much sooner. One that has made further bonds to the face or to its neighbours, which this layer leaves out, may go much later.", "These are calculated steps on ideal slabs, and no forecast of whether or where a film grows, even where the methods agree. A rule that we built on such steps called 22 of 50 published cases of selective deposition rightly (44%), where always saying “no selectivity” gets 25.", "The Al₂O₃ slab isn't in its lowest form. The values here count from the slab as it was prepared, unless they say otherwise."], "doubts": ["This is one patch of 1.1 nm² of one glass, whose sites differ from each other and from other patches'."], "binding": {"value": {"quantity": "adsorption energy, which is negative where it binds. With its sign turned it's the barrier to desorption, if none lies in the way of adsorption", "eV": {"r²SCAN+rVV10": -0.08, "HSE06-D3(BJ)": -0.07, "optB88-vdW": -0.07, "rev-vdW-DF2": -0.04, "ωB97M-V": -0.1}, "agreement": "The slab's 5 methods with dispersion agree on the sign, and span 0.06 eV, about a value near zero."}, "held_by": "no bond or hydrogen bond, going by distances", "shortest_distances_Å": {"its H to the face's N": 2.43}, "states": {"the surface alone": {"bonded_neighbours_Å": {"H103": "O82 0.97", "N123": "C122 1.33, N124 1.37"}, "bader_charges_e": {"H103": 0.62, "N123": -0.84}, "gap_eV": {"r²SCAN+rVV10": 4.42, "HSE06-D3(BJ)": 5.2}, "band_edges_from_the_vacuum_eV": {"r²SCAN+rVV10": {"highest_filled": -7.09, "lowest_empty": -2.67}, "HSE06-D3(BJ)": {"highest_filled": -7.64, "lowest_empty": -2.44}}, "dipole_e_Å": -0.59}, "the free molecule": {"bonded_neighbours_Å": {"H127": "H128 0.74", "H128": "H127 0.74"}, "bader_charges_e": {"H127": 0.0, "H128": 0.0}, "homo_lumo_gap_eV": {"r²SCAN+rVV10": 10.91, "HSE06-D3(BJ)": 11.49}}, "the bound molecule": {"bonded_neighbours_Å": {"H103": "O82 0.97", "N123": "C122 1.33, N124 1.37", "H127": "H128 0.75", "H128": "H127 0.75"}, "bader_charges_e": {"H103": 0.61, "N123": -0.83, "H127": 0.01, "H128": -0.02, "sum over the atoms from the gas": -0.01}, "gap_eV": {"r²SCAN+rVV10": 4.46, "HSE06-D3(BJ)": 5.21}, "dipole_e_Å": -0.6}}, "vibrations": {"method": "r²SCAN+rVV10, harmonic, with imaginary wavenumbers written as negative", "moving_atoms": "H2", "zero_point_energy_less_the_reactants_eV": 0.1, "wavenumbers_per_cm": [4331, 494, 414, 330, 309, 157]}, "positions_Å": "O82 11.44 -2.58 15.22; H103 11.15 -2.11 16.01; C122 13.78 -1.30 18.79; N123 13.99 -1.12 17.49; N124 13.46 -2.23 16.89; H127 11.86 -0.06 16.96; H128 11.21 0.01 16.60"}, "reactions": [{"sort": "the group's replacement by the co-reactant", "equation": "C₂H₂N₃* + H₂ → triazole + H*", "reacting_bonds": {"where_the_path's_search_began": "at an Al atom bonded to one N and four O, for the first molecule that was tried", "bonds_to_form": ["H128–N116", "H127–Al84"], "bonds_to_break": ["H127–H128"], "bonds_free_to_break_or_stay": ["N116–Al84", "N117–Al75"]}, "outcome": "One saddle was found on the path.", "values": [{"quantity": "barrier, from the bound molecule to the highest saddle", "eV": {"r²SCAN+rVV10": 2.71, "HSE06-D3(BJ)": 2.71, "optB88-vdW": 2.69, "rev-vdW-DF2": 2.59, "ωB97M-V": 2.88}, "agreement": "The slab's 5 methods with dispersion span 0.29 eV, or 11% of r²SCAN+rVV10's value."}, {"quantity": "energy of the highest saddle, from the reactants apart", "eV": {"r²SCAN+rVV10": 2.63, "HSE06-D3(BJ)": 2.64, "optB88-vdW": 2.62, "rev-vdW-DF2": 2.54, "ωB97M-V": 2.79}, "agreement": "The slab's 5 methods with dispersion agree on the sign, and span 0.25 eV, or 10% of r²SCAN+rVV10's value."}, {"quantity": "reaction energy with all the products on the surface, from the reactants apart", "eV": {"r²SCAN+rVV10": 1.85, "HSE06-D3(BJ)": 1.76, "optB88-vdW": 1.83, "rev-vdW-DF2": 1.8, "ωB97M-V": 1.94}, "agreement": "The slab's 5 methods with dispersion agree on the sign, and span 0.18 eV, or 10% of r²SCAN+rVV10's value."}, {"quantity": "reaction energy with the by-product in the gas, from the reactants apart", "eV": {"r²SCAN+rVV10": 2.83, "HSE06-D3(BJ)": 2.77, "optB88-vdW": 2.73, "rev-vdW-DF2": 2.54, "ωB97M-V": 2.83}, "agreement": "The slab's 5 methods with dispersion agree on the sign, and span 0.29 eV, or 10% of r²SCAN+rVV10's value."}, {"quantity": "desorption energy of the by-product, which includes the surface's relaxation afterwards, with no barrier searched for", "eV": {"r²SCAN+rVV10": 0.99, "HSE06-D3(BJ)": 1.01, "optB88-vdW": 0.9, "rev-vdW-DF2": 0.75, "ωB97M-V": 0.89}, "agreement": "The slab's 5 methods with dispersion agree on the sign, and span 0.26 eV, or 26% of r²SCAN+rVV10's value."}], "states": [{"state": "the path's start", "is": "a minimum", "energy_eV": -0.08, "lengths_Å": {"H128–N116": 3.97, "H127–Al84": 3.89, "H127–H128": 0.75, "N116–Al84": 1.97, "N117–Al75": 1.95}, "bonded_neighbours_Å": {"Al75": "O90 1.77, O77 1.84, O79 1.86, N117 1.95, N109 1.96", "Al84": "O101 1.76, O77 1.76, O87 1.82, O70 2.24, N116 1.97", "N116": "C115 1.33, N117 1.36, Al84 1.97", "N117": "C113 1.33, N116 1.36, Al75 1.95", "H127": "H128 0.75", "H128": "H127 0.75"}, "bader_charges_e": {"Al75": 2.58, "Al84": 2.58, "N116": -1.01, "N117": -1.01, "H127": 0.01, "H128": -0.02, "sum over the atoms from the gas": -0.01}, "gap_eV": {"r²SCAN+rVV10": 4.46, "HSE06-D3(BJ)": 5.21}, "dipole_e_Å": -0.6}, {"state": "the saddle", "is": "a saddle", "energy_eV": 2.63, "lengths_Å": {"H128–N116": 1.2, "H127–Al84": 1.77, "H127–H128": 1.19, "N116–Al84": 2.61, "N117–Al75": 1.99}, "angles_deg": {"H127–H128–N116": 163, "Al84–N116–H128": 49, "H128–H127–Al84": 85, "N116–Al84–H127": 62}, "imaginary_wavenumber_per_cm": 860, "bonded_neighbours_Å": {"Al75": "O90 1.78, O77 1.82, O79 1.87, N109 1.98, N117 1.99", "Al84": "H127 1.77, O77 1.80, O101 1.82, O87 1.95, O70 1.96", "N116": "H128 1.20, C115 1.34, N117 1.36", "N117": "C113 1.33, N116 1.36, Al75 1.99", "H127": "Al84 1.77", "H128": "N116 1.20"}, "bader_charges_e": {"Al75": 2.58, "Al84": 2.56, "N116": -0.88, "N117": -0.99, "H127": -0.62, "H128": 0.43}, "gap_eV": {"r²SCAN+rVV10": 4.18, "HSE06-D3(BJ)": 5.01}, "dipole_e_Å": -0.67}, {"state": "the path's end", "is": "a minimum", "energy_eV": 1.85, "lengths_Å": {"H128–N116": 1.07, "H127–Al84": 1.6, "H127–H128": 3.3, "N116–Al84": 3.36, "N117–Al75": 2.04}, "bonded_neighbours_Å": {"Al75": "O90 1.78, O77 1.80, O79 1.87, N109 1.97, N117 2.04", "Al84": "H127 1.60, O77 1.73, O101 1.75, O70 1.89", "N116": "H128 1.07, C115 1.33, N117 1.36", "N117": "C113 1.34, N116 1.36, Al75 2.04", "H127": "Al84 1.60", "H128": "N116 1.07"}, "bader_charges_e": {"Al75": 2.58, "Al84": 2.51, "N116": -0.89, "N117": -0.94, "H127": -0.72, "H128": 0.57}, "gap_eV": {"r²SCAN+rVV10": 4.54, "HSE06-D3(BJ)": 5.34}, "dipole_e_Å": -0.52, "other_bonds_since_the_reactants": "Al84–O87 parted"}, {"state": "the surface after the step", "is": "a minimum", "lengths_Å": {"H127–Al84": 1.65}, "bonded_neighbours_Å": {"Al75": "O77 1.70, O90 1.72, O79 1.82, N109 1.94", "Al84": "H127 1.65, O77 1.72, O101 1.76, O87 1.83", "H127": "Al84 1.65, Al63 2.00"}, "bader_charges_e": {"Al75": 2.57, "Al84": 2.54, "H127": -0.79}, "gap_eV": {"r²SCAN+rVV10": 4.49, "HSE06-D3(BJ)": 5.24}, "band_edges_from_the_vacuum_eV": {"r²SCAN+rVV10": {"highest_filled": -7.0, "lowest_empty": -2.51}, "HSE06-D3(BJ)": {"highest_filled": -7.53, "lowest_empty": -2.29}}, "dipole_e_Å": -0.5, "other_bonds_since_the_reactants": "Al63–H127 formed, and Al63–O77 and O70–Al84 parted"}, {"state": "the leaving gas", "is": "a molecule of C₂H₃N₃", "lengths_Å": {"H128–N116": 1.01}, "bonded_neighbours_Å": {"N116": "H128 1.01, C115 1.34, N117 1.35", "N117": "C113 1.32, N116 1.35", "H128": "N116 1.01"}, "bader_charges_e": {"N116": -0.85, "N117": -0.7, "H128": 0.45}, "homo_lumo_gap_eV": {"r²SCAN+rVV10": 6.06, "HSE06-D3(BJ)": 6.96}}], "vibrations_at_its_top": {"method": "r²SCAN+rVV10, harmonic, with imaginary wavenumbers written as negative", "moving_atoms": "C2H4AlN3", "zero_point_energy_less_the_reactants_eV": 0.11, "wavenumbers_per_cm": [3257, 3246, 1674, 1533, 1522, 1454, 1360, 1330, 1268, 1197, 1188, 1140, 1097, 1001, 974, 934, 918, 902, 687, 669, 542, 395, 381, 250, 211, 189, 125, 83, 66, -830]}, "positions_Å": {"the saddle": "O70 8.89 -1.87 14.09; Al75 9.28 2.56 15.69; O77 9.21 0.91 14.92; O79 10.53 2.89 14.35; Al84 8.47 -0.62 15.54; O87 6.69 -0.70 14.76; O90 8.68 4.19 15.34; O101 7.85 -1.83 16.75; N109 10.66 2.53 17.12; C113 6.69 2.60 17.36; N114 5.97 1.78 18.14; C115 6.76 0.72 18.28; N116 7.91 0.87 17.62; N117 7.87 2.09 17.01; H118 6.35 3.55 16.99; H119 6.54 -0.18 18.83; H127 9.68 -0.48 16.82; H128 8.85 0.16 17.38", "the surface after the step": "Al63 10.83 1.27 13.61; Al75 9.12 2.70 15.91; O77 7.99 1.50 16.32; O79 10.24 2.67 14.48; Al84 8.14 -0.06 15.61; O87 6.64 -0.71 14.79; O90 8.59 4.28 15.47; O101 8.70 -1.34 16.68; N109 10.52 2.64 17.26; H127 9.34 0.31 14.54"}}], "rates": {"about": "Rates are by transition-state theory, from each named method's energies on r²SCAN+rVV10's structures, with a value for each temperature. The spread is the range of the methods' logarithms. rev-vdW-DF2 and optB88-vdW are close kin, so their agreement shows little. Gases are ideal, with their translation, rigid rotation, symmetry number and spin. Calculated vibrations are r²SCAN+rVV10's harmonic ones, of the whole molecule and of the surface's light atoms that it engages. A small imaginary one counts as real, and any under 50 cm⁻¹ is raised to that. Every site is taken to cover 0.2 nm², to match the calculated one, to ignore its neighbours and to trap each molecule that strikes it while it's empty. Desorption follows from that by detailed balance. “At once” marks a constant over kT/h, about 10¹³ s⁻¹, where this theory fails and no spread is given. A reaction's rate is how fast an unreacted site is converted for good, if that were its only reaction. A layer's group that leaves as a molecule counts as lost only once it's in the gas. The rate includes the wait for a molecule, so it can't exceed the collisions, and methods that all reach that limit may still differ on the barrier. Tunnelling, other conformers and a weakly bound molecule's free gliding are left out, so the spread isn't the whole error. These are single steps on an ideal face, and not rates of growth.", "celsius": [150, 250, 350, 450], "gas_pressure_Pa": 10, "log10_collisions_with_a_site_per_second": [5.3, 5.2, 5.2, 5.1], "the_whole_molecule": {"vibrations": "calculated", "entropy_of_adsorption_J_per_mol_K_at_250_C_and_1_bar": -98, "desorption": {"log10_rate_constant_per_second": {"r²SCAN+rVV10": ["at once", "at once", "at once", "at once"], "rev-vdW-DF2": ["at once", "at once", "at once", "at once"], "optB88-vdW": ["at once", "at once", "at once", "at once"], "HSE06-D3(BJ)": ["at once", "at once", "at once", "at once"], "ωB97M-V": ["at once", "at once", "at once", "at once"]}}, "log10_share_of_sites_taken_if_it_did_not_react": {"r²SCAN+rVV10": [-9.1, -9.1, -9.1, -9.1], "rev-vdW-DF2": [-9.5, -9.5, -9.4, -9.3], "optB88-vdW": [-9.2, -9.2, -9.1, -9.1], "HSE06-D3(BJ)": [-9.2, -9.2, -9.2, -9.2], "ωB97M-V": [-8.9, -8.9, -9.0, -9.0], "spread": [0.6, 0.6, 0.4, 0.3]}}, "reactions": [{"equation": "C₂H₂N₃* + H₂ → triazole + H*", "vibrations": "calculated", "over_its_transition_state_from_the_bound_molecule": {"log10_prefactor_per_second_at_250_C": 11.9, "arrhenius_activation_energy_eV_at_250_C": {"r²SCAN+rVV10": 2.67, "rev-vdW-DF2": 2.55, "optB88-vdW": 2.65, "HSE06-D3(BJ)": 2.67, "ωB97M-V": 2.84}, "log10_rate_constant_per_second": {"r²SCAN+rVV10": [-19.9, -13.8, -9.7, -6.8], "rev-vdW-DF2": [-18.5, -12.7, -8.7, -5.9], "optB88-vdW": [-19.7, -13.7, -9.6, -6.6], "HSE06-D3(BJ)": [-20.0, -13.9, -9.8, -6.8], "ωB97M-V": [-22.0, -15.5, -11.1, -8.0], "spread": [3.5, 2.8, 2.4, 2.1]}}, "log10_reverse_rate_constant_per_second": {"r²SCAN+rVV10": [5.2, 6.8, 7.9, 8.7], "rev-vdW-DF2": [5.6, 7.1, 8.2, 8.9], "optB88-vdW": [5.2, 6.8, 7.9, 8.7], "HSE06-D3(BJ)": [4.0, 5.8, 7.0, 7.9], "ωB97M-V": [4.4, 6.2, 7.3, 8.2], "spread": [1.6, 1.3, 1.2, 1.0]}, "desorption_of_its_by_product": {"log10_prefactor_per_second_at_250_C": 18.2, "arrhenius_activation_energy_eV_at_250_C": {"r²SCAN+rVV10": 0.9, "rev-vdW-DF2": 0.66, "optB88-vdW": 0.81, "HSE06-D3(BJ)": 0.92, "ωB97M-V": 0.81}, "log10_rate_constant_per_second": {"r²SCAN+rVV10": [7.5, 9.5, 10.9, 11.9], "rev-vdW-DF2": [10.3, 11.8, 12.8, "at once"], "optB88-vdW": [8.5, 10.4, 11.6, 12.5], "HSE06-D3(BJ)": [7.2, 9.3, 10.7, 11.7], "ωB97M-V": [8.6, 10.4, 11.7, 12.5], "spread": [3.1, 2.5, 2.1, null]}}, "log10_chance_that_a_colliding_molecule_reacts_before_it_leaves": {"r²SCAN+rVV10": [-34.3, -28.2, -24.0, -21.0], "rev-vdW-DF2": [-33.3, -27.3, -23.3, -20.4], "optB88-vdW": [-34.2, -28.1, -23.9, -20.9], "HSE06-D3(BJ)": [-34.5, -28.3, -24.1, -21.1], "ωB97M-V": [-36.2, -29.7, -25.3, -22.1], "spread": [2.9, 2.4, 2.0, 1.7]}, "log10_rate_per_site_per_second": {"r²SCAN+rVV10": [-29.0, -23.0, -18.8, -15.9], "rev-vdW-DF2": [-28.0, -22.1, -18.1, -15.3], "optB88-vdW": [-28.9, -22.8, -18.7, -15.8], "HSE06-D3(BJ)": [-29.2, -23.1, -18.9, -15.9], "ωB97M-V": [-30.9, -24.5, -20.1, -16.9], "spread": [2.9, 2.4, 2.0, 1.6]}}]}, "run_times": ["r²SCAN+rVV10 relaxation, with the learned potential PET-MAD choosing the steps, 5 runs (120 to 128 atoms): 67 to 291 s each on 16 vCPUs (AMD EPYC, Intel Xeon).", "r²SCAN+rVV10 single point, with a search for lower electronic states, 8 runs (120 to 128 atoms): 39 to 163 s each on 16 vCPUs (AMD EPYC, Intel Xeon).", "r²SCAN+rVV10 relaxation of a molecule in the DFT code, with the learned potential PET-MAD choosing the steps, 2 runs (2 to 8 atoms): 13 to 47 s each on 8 vCPUs (AMD EPYC, Intel Xeon).", "r²SCAN+rVV10 single point of a molecule in the DFT code, with a search for lower electronic states, 2 runs (2 to 8 atoms): 18 to 61 s each on 8 vCPUs (AMD EPYC, Intel Xeon).", "search for the step's paths with the learned potential PET-MAD and D3(BJ) (128 atoms): 3,673 s on 32 vCPUs (AMD EPYC).", "r²SCAN+rVV10 search for saddles and their ends in the DFT code, with the learned potential PET-MAD choosing the steps (128 atoms): 569 s on 16 vCPUs (AMD EPYC).", "anneals by molecular dynamics, and relaxations with a learned potential, and not DFT (120 atoms): 51 s on one shared H100.", "rev-vdW-DF2 single point of a molecule in the DFT code, with a search for lower electronic states, 2 runs (2 to 8 atoms): 10 to 61 s each on 8 vCPUs (AMD EPYC, Intel Xeon).", "optB88-vdW single point of a molecule in the DFT code, with a search for lower electronic states, 2 runs (2 to 8 atoms): 10 to 56 s each on 8 vCPUs (AMD EPYC, Intel Xeon).", "HSE06-D3(BJ) single point of a molecule in the DFT code, with a search for lower electronic states, 2 runs (2 to 8 atoms): 9 to 64 s each on 8 vCPUs (AMD EPYC, Intel Xeon).", "ωB97M-V single point of a molecule in the DFT code, with a search for lower electronic states, 2 runs (2 to 8 atoms): 25 to 181 s each on 8 vCPUs (AMD EPYC, Intel Xeon).", "rev-vdW-DF2 single point, with a search for lower electronic states (126 atoms): 32 s on 16 vCPUs (AMD EPYC).", "optB88-vdW single point, with a search for lower electronic states (126 atoms): 43 s on 16 vCPUs (AMD EPYC).", "HSE06-D3(BJ) single point, with a search for lower electronic states (126 atoms): 156 s on 16 vCPUs (AMD EPYC).", "ωB97M-V single point, with a search for lower electronic states (126 atoms): 562 s on 16 vCPUs (AMD EPYC).", "rev-vdW-DF2 single points on 4 structures in the DFT code, with a search for lower electronic states (128 atoms): 225 s on 16 vCPUs (AMD EPYC).", "optB88-vdW single points on 4 structures in the DFT code, with a search for lower electronic states (128 atoms): 427 s on 16 vCPUs (Intel Xeon).", "HSE06-D3(BJ) single points on 4 structures in the DFT code, with a search for lower electronic states (128 atoms): 1,547 s on 16 vCPUs (Intel Xeon).", "ωB97M-V single points on 4 structures in the DFT code, with a search for lower electronic states (128 atoms): 3,996 s on 16 vCPUs (Intel Xeon).", "r²SCAN+rVV10 force constants by finite differences in the DFT code, 7 runs (120 to 128 atoms): 153 to 1,253 s each on 16 vCPUs (AMD EPYC, Intel Xeon).", "r²SCAN+rVV10 force constants by finite differences in the DFT code, 2 runs (2 to 8 atoms): 25 to 241 s each on 8 vCPUs (AMD EPYC)."]}